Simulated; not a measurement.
{"formula": "NaLiPb2Cl6", "space_group": "R3", "property": "refractive index and optical absorption", "method": {"name": "r²SCAN with spin–orbit coupling, by independent particles, with the shift that would give HSE06's gap without the coupling, and without excitons, local fields or phonons", "program": "dft", "known_error": "In our tests it missed 15 measured gaps of compounds of Tl, Pb or Bi by 0.4 eV on average, mostly too low, and eight refractive indices were 4% too high."}, "notes": ["Each transition is smeared by 0.1 eV, which limits how well an onset is placed.", "If this is a halide perovskite, its gap with the coupling is far too narrow: in our tests by 0.5 eV with germanium, and in static cubic cells by 1.1 to 2.1 with tin and 1.5 with lead.", "The remaining notes are on the crystal's structure and ground state.", "Without spin–orbit coupling, the gap in r²SCAN+rVV10 of a halide of Tl or Pb is typically about 10% too narrow.", "With spin–orbit coupling a gap in r²SCAN+rVV10 is usually too narrow, so it needn't be nearer the real one than the gap without."], "structure": {"cell": {"a": 7.042, "c": 17.984}, "sites": [["Na", "3a", 0, 0, 0], ["Li", "3a", 0, 0, 0.4989], ["Pb", "3a", 0, 0, 0.2933], ["Pb", "3a", 0, 0, 0.795], ["Cl", "9b", 0.0612, 0.3373, 0.5685], ["Cl", "9b", 0.0694, 0.7083, 0.0722]], "relaxed_in": "r²SCAN+rVV10", "starting_structure": "a calculated one from the Alexandria database"}, "values": {"refractive_index_at_long_wavelengths": 1.95, "electronic_permittivity": 3.82, "refractive_index_at_589_nm": 2.02, "refractive_index_at_589_nm_by_polarisation": {"across c": 2.04, "along c": 2.0}, "birefringence_at_long_wavelengths": 0.036, "birefringence_at_589_nm": 0.042, "abbe_number": 19, "onset_of_direct_absorption_at_1_per_μm_eV": 4.18, "onset_above_band_gap_eV": 0.14, "onset_of_direct_absorption_at_10_per_μm_eV": 4.27, "direct_absorption_at_589_nm_per_μm": 0, "efficiency_of_an_ideal_solar_cell_0.5_μm_thick_by_direct_absorption_percent": 0.0}, "ground_state": {"method": "r²SCAN+rVV10", "program": "dft", "energy_above_hull_meV_per_atom": 44, "magnetic_order": "none"}, "notes_on_the_results": {"notes": ["Every transition is moved up by 0.59 eV, which without the coupling would make the least direct gap 5.22 eV, as in HSE06. The coupling narrows r²SCAN's least direct gap by 1.04 eV, to 3.59 eV, which the shift makes 4.18 eV. It narrows r²SCAN's band gap by 0.87 eV, and the same change turns the 4.91 eV in HSE06 into 4.05 eV.", "Up to 11 eV, the mean ε₂, smoothed by 0.1 eV, has peaks of 3.7 at 4.5 eV, 5.0 at 6.0 eV and 5.3 at 7.0 eV.", "Without the coupling, by the same functional and shift, absorption would reach 1 per μm at 5.22 eV, which is 0.31 eV above its band gap of 4.91 eV; the index at 589 nm would be 1.98; the Abbe number would be 23.8; a film's efficiency would be 0.0%."]}, "run_times": {"this_property": ["r²SCAN single point, 2 runs (10 atoms): 5 s (50 k-points) and 32 s (162 k-points) on 4 vCPUs.", "r²SCAN single point with band energies, 3 runs (10 atoms, 50 k-points): from 18 s (bands at 36 k-points) to 27 s (bands at 41 k-points) on 4 vCPUs (Intel Xeon), summing to 65 s.", "HSE06 single point with band energies (10 atoms, 3×3×3 k-mesh, bands at 6 k-points): 12 s on 16 vCPUs (AMD EPYC).", "r²SCAN+SOC single point with band energies (10 atoms, 50 k-points, with a search for the band edges over many further k-points): 7 s on 16 vCPUs (AMD EPYC).", "r²SCAN+SOC single point with independent-particle optics (10 atoms, 98 k-points, 2,646-point k-mesh for the optics, 176 bands): 11 min on 16 vCPUs (Intel Xeon).", "r²SCAN single point with independent-particle optics (10 atoms, 98 k-points, 2,646-point k-mesh for the optics, 88 bands): 40 s on 16 vCPUs (AMD EPYC).", "r²SCAN single point with independent-particle optics (10 atoms, 4×4×4 k-mesh, 88 bands, k·p interpolation between the k-points): 39 s on 4 vCPUs (Intel Xeon).", "Together these used 3.4 vCPU-hours."]}}